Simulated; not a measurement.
{"formula": "Ta3Pt5", "space_group": "P4/mmm", "property": "electric field gradients and quadrupole couplings", "method": {"name": "r²SCAN", "program": "dft", "known_error": "These runs use's own PAW data, which differ from the ground state's."}, "notes": ["The gradients are for atoms at rest. Vzz is the tensor's principal value of largest size. A coupling is the size of eQVzz/h, for the isotope's tabulated quadrupole moment Q (Stone, IAEA, INDC(NDS)-0833, 2021). A site's number counts its element's sites in the structure's order.", "Spin–orbit coupling is left out, which can move the gradients at and beside Ta and Pt. In our tests it moved some heavy elements' by next to nothing, and Bi's in Bi₂Se₃ by over half."], "caution": "Some of these results are doubtful; see the notes after them.", "values": {"sites": {"Ta1": {"Vzz_1e21_V_per_m2": -11.3, "asymmetry": 0.0, "isotope": "181Ta", "quadrupole_coupling_size_MHz": 867, "highest_NQR_line_MHz": 186}, "Ta2": {"Vzz_1e21_V_per_m2": -13.4, "asymmetry": 0.0, "isotope": "181Ta", "quadrupole_coupling_size_MHz": 1025, "highest_NQR_line_MHz": 220}, "Pt1": {"Vzz_1e21_V_per_m2": -12.7, "asymmetry": 0.0, "Vzz_axis": "along c (towards a neighbouring Pt)"}, "Pt2": {"Vzz_1e21_V_per_m2": -12.8, "asymmetry": 0.0, "Vzz_axis": "along c (along its bonds to Pt and Ta)"}, "Pt3": {"Vzz_1e21_V_per_m2": -12.9, "asymmetry": 0.0, "Vzz_axis": "along c (along its bonds to Pt and Ta)"}}}, "structure": {"cell": {"a": 3.405, "c": 11.296}, "sites": [["Ta", "1a", 0, 0, 0], ["Ta", "2h", 0.5, 0.5, 0.3636], ["Pt", "1b", 0, 0, 0.5], ["Pt", "2g", 0, 0, 0.2553], ["Pt", "2h", 0.5, 0.5, 0.1216]], "relaxed_in": "r²SCAN", "starting_structure": "a calculated one from the Alexandria database"}, "ground_state": {"method": "r²SCAN", "program": "dft", "energy_above_hull_meV_per_atom": 64, "magnetic_order": "none"}, "notes_on_the_results": {"notes": ["By Löwdin's projections in the DFT code, Pt1's d orbitals hold 8.87 electrons, and dxy + dx²−y² − (dxz + dyz)/2 − dz² is +0.04, with z along the axis of Vzz; Pt2's d orbitals hold 8.85 electrons, and dxy + dx²−y² − (dxz + dyz)/2 − dz² is +0.07, with z along the axis of Vzz; Pt3's d orbitals hold 8.90 electrons, and dxy + dx²−y² − (dxz + dyz)/2 − dz² is +0.10, with z along the axis of Vzz. These counts move charge from anions to cations, so they compare only between sites with like neighbours, and to about 0.03 electron. A positive imbalance makes Vzz more positive, but uneven p orbitals, which aren't counted, often outweigh it.", "The gradient at Pt1, Pt2 and Pt3 is what is left of large parts that cancel.", "At Ta1 and Ta2, a coarser mesh of k-points may change the gradient by up to a quarter, or by 0.04 × 10²¹ V/m² where it is small.", "We haven't compared a gradient at Pt1, Pt2 and Pt3 with measurement, so the known error doesn't cover it."]}, "run_times": {"this_property": ["r²SCAN single point with electric field gradients (8 atoms, 2,890 k-points): 1.9 min on 4 vCPUs (Intel Xeon).", "r²SCAN single point with electric field gradients on a coarser k-mesh as a check (8 atoms, 1,352 k-points): 74 s on 4 vCPUs (Intel Xeon).", "r²SCAN single point (8 atoms, 600 k-points): 21 s on 4 vCPUs (AMD EPYC).", "Together these used 14 vCPU-minutes."]}}